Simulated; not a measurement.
{"formula": "Ca5GeSe6", "space_group": "C2/m", "property": "Seebeck coefficient against doping and temperature", "of": {"carriers": "electrons"}, "method": {"name": "Boltzmann equation at a constant relaxation time, on r²SCAN's bands with spin–orbit coupling and without rVV10", "program": "The DFT code and BoltzTraP2 26.3.1", "known_error": "In our only tests with gaps over 1 eV in r²SCAN, on three oxides and TiCoSb, whose gaps reach 2.2 eV, it fell short of all 14 measured coefficients, typically by a third."}, "notes": ["BoltzTraP2 interpolated the bands from 472 k-points that symmetry leaves distinct, and misses further points near the edges by about 1 meV.", "Each mass is that of one parabolic band with as many electrons and the same conductivity or Seebeck coefficient.", "The values without an axis are for grains of all orientations side by side. In so low a symmetry the axes are the conductivity's principal ones, which are found anew at each doping and temperature.", "While one sign of carrier conducts, the coefficient depends on how the relaxation time changes with energy, and not on its length. The second set of values has scattering in proportion to the density of states, which in doped crystals missed measurements by more, nearly always falling short, and sometimes had the wrong sign.", "The highest power factor is sought among the dopings of 10¹⁷ to 10²¹ per cm³ that give the coefficient the carriers' own sign, and leave the Fermi level within 0.5 eV of the gap.", "Doping only moves the Fermi level in the static crystal's bands, which is crude at 10²¹ per cm³. Phonon drag and polarons are left out, and whether the crystal can be so doped or so heated isn't calculated.", "The remaining notes are on the crystal's structure and ground state.", "The gap in r²SCAN+rVV10 is typically 20 to 30% too narrow, by our tests."], "structure": {"cell": {"a": 7.191, "b": 12.453, "c": 7.19, "beta": 109.47}, "sites": [["Ca", "2a", 0, 0, 0], ["Ca", "4g", 0, 0.3338, 0], ["Ca", "4h", 0, 0.1667, 0.5], ["Ge", "2d", 0, 0.5, 0.5], ["Se", "4i", 0.2543, 0, 0.7459], ["Se", "8j", 0.2461, 0.3361, 0.7469]], "relaxed_in": "r²SCAN+rVV10", "starting_structure": "a calculated one from the Alexandria database"}, "values": {"net_doping_per_cm3": [1e+18, 1e+19, 1e+20, 1e+21], "seebeck_coefficient_microvolt_per_K": {"300 K": [-502, -306, -130, -30], "600 K": [-593, -395, -206, -57], "900 K": [-644, -446, -252, -83]}, "seebeck_coefficient_with_scattering_by_density_of_states_microvolt_per_K": {"300 K": [-453, -259, -95, -15], "600 K": [-545, -348, -164, -30], "900 K": [-596, -399, -208, -45]}, "seebeck_coefficient_by_axis_microvolt_per_K": {"best conducting": {"300 K": [-502, -306, -130, -30], "600 K": [-593, -396, -206, -65], "900 K": [-643, -445, -250, -93]}, "second": {"300 K": [-503, -307, -130, -32], "600 K": [-592, -395, -206, -53], "900 K": [-646, -448, -255, -79]}, "third": {"300 K": [-502, -306, -130, -28], "600 K": [-593, -396, -205, -54], "900 K": [-642, -444, -250, -76]}}, "conductivity_over_relaxation_time_1e18_per_ohm_m_s": {"300 K": [0.066, 0.66, 6.5, 62], "600 K": [0.065, 0.65, 6.4, 60], "900 K": [0.063, 0.63, 6.3, 57]}, "conductivity_over_relaxation_time_by_axis_1e18_per_ohm_m_s": {"best conducting": {"300 K": [0.066, 0.66, 6.5, 63], "600 K": [0.065, 0.65, 6.5, 62], "900 K": [0.063, 0.63, 6.3, 60]}, "second": {"300 K": [0.066, 0.66, 6.5, 62], "600 K": [0.065, 0.65, 6.4, 59], "900 K": [0.063, 0.63, 6.3, 56]}, "third": {"300 K": [0.066, 0.66, 6.5, 61], "600 K": [0.065, 0.65, 6.4, 59], "900 K": [0.063, 0.63, 6.2, 55]}}, "fermi_level_above_the_conduction_band_bottom_eV": {"300 K": [-0.09, -0.02, 0.06, 0.33], "600 K": [-0.23, -0.1, 0.03, 0.32], "900 K": [-0.39, -0.21, -0.01, 0.3]}, "conductivity_mass_in_electron_masses": {"300 K": [0.43, 0.43, 0.43, 0.45], "600 K": [0.43, 0.44, 0.44, 0.47], "900 K": [0.45, 0.45, 0.45, 0.5]}, "seebeck_mass_in_electron_masses": {"300 K": [1.1, 1.1, 1.1, 1.0], "600 K": [1.1, 1.1, 1.1, 0.97], "900 K": [1.1, 1.1, 1.1, 0.96]}, "highest_power_factor_over_relaxation_time_1e10_W_per_m_K2_s": {"300 K": 11, "600 K": 31, "900 K": 51}, "doping_at_that_power_factor_per_cm3": {"300 K": 1e+20, "600 K": 3e+20, "900 K": 4e+20}, "seebeck_coefficient_at_that_power_factor_microvolt_per_K": {"300 K": -130, "600 K": -136, "900 K": -150}, "gap_of_these_bands_eV": 2.5}, "ground_state": {"method": "r²SCAN+rVV10", "program": "dft", "energy_above_hull_meV_per_atom": 40, "magnetic_order": "none"}, "notes_on_the_results": {"notes": ["The bands have a gap of 2.50 eV, against a gap of 2.51 eV without spin–orbit coupling.", "Within 0.3 eV of their bottom, the conduction bands have minima at the zone-boundary point k = (0.5, 0.5, −0.5) (2 valleys) and at the zone-boundary point k = (0, 1, 0) (one valley). Here k is in the reciprocal axes of the conventional cell. Valleys with a barrier of under 15 meV between them count as one."]}, "run_times": {"this_property": ["r²SCAN single point, 2 runs (12 atoms): 12 s (32 k-points) and 27 s (135 k-points) on 4 vCPUs (AMD EPYC).", "r²SCAN single point with band energies, 2 runs (12 atoms, 32 k-points): 9 s (bands at 56 k-points) and 16 s (bands at 80 k-points) on 16 vCPUs (AMD EPYC).", "r²SCAN+SOC single point with band energies, 4 runs (12 atoms, 32 k-points): from 35 s (bands at 46 k-points) to 89 s (bands at 209 k-points) on 16 vCPUs, summing to 3.8 min.", "BoltzTraP2, band interpolation and Boltzmann transport (12 atoms, 12 bands, 472 irreducible k-points): 5 s on 4 vCPUs (Intel Xeon).", "BoltzTraP2, band interpolation and search for valleys (12 atoms, 12 bands, 472 irreducible k-points): 3 s on 4 vCPUs (Intel Xeon).", "Together these used 70 vCPU-minutes."]}}